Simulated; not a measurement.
{"formula": "PaI5Br", "space_group": "Imm2", "property": "magnetic ground state among collinear orders", "method": {"name": "r²SCAN+rVV10", "program": "dft", "known_error": "On compounds of Ce, Yb and the actinides in our tests, it told rightly whether a magnet has a net moment or is an antiferromagnet in 29 of 41, and gave moments to 30 of 43 that have no magnetic order. Its competing phases and elements may have used any of our builds. Put on one zero, their energies agreed within 0.13 meV per atom in nine of ten, but about one magnetic run in fifty ended in another state."}, "notes": ["The moments are spins alone, and a site's is that within a sphere whose radius is about 0.4 of its atom's shortest bond.", "The values with spin–orbit coupling rest on a further run, with no atom moved and the spins started along c. All the others leave it out.", "The polarisation is averaged over about 0.1 eV.", "Few compounds of Pa have been made, so a missing competing phase is likelier than usual.", "This is the lowest state found from two collinear starts.", "Without a U, r²SCAN+rVV10 can turn an insulating oxide or halide with moments into a metal.", "r²SCAN+rVV10 can give a metal moments that are too large, or that the real one lacks, and can choose the wrong order."], "caution": "Some of these results are doubtful; see the notes after them.", "structure": {"cell": {"a": 5.934, "b": 11.735, "c": 9.556}, "sites": [["Pa", "2a", 0, 0, 0], ["I", "2a", 0, 0, 0.3042], ["I", "4c", 0.2505, 0, 0.7142], ["I", "4d", 0, 0.2452, 0.9792], ["Br", "2b", 0, 0.5, 0.5619]], "relaxed_in": "r²SCAN+rVV10", "starting_structure": "a calculated one from the Alexandria database"}, "values": {"magnetic_order": "ferromagnetic", "kind_of_order_is_decided_in_this_method": false, "net_moment_μB_per_formula_unit": 0.16, "magnetisation_T": 0.005, "site_moments_μB": {"Pa": 0.11}, "spin_polarisation_at_fermi_level_percent": 43, "with_spin_orbit": {"sizes_of_spin_moments_μB": {"Pa": 0.0}, "net_spin_moment_μB_per_formula_unit": 0.0}, "without_it_on_the_same_k_points": {"sizes_of_spin_moments_μB": {"Pa": 0.2}, "net_spin_moment_μB_per_formula_unit": 0.2}}, "ground_state": {"method": "r²SCAN+rVV10", "program": "dft", "energy_above_hull_meV_per_atom": 104}, "notes_on_the_results": {"notes": ["The magnetic order is undecided, since no order with opposed spins was tried. The values are for parallel spins. The pairs that Br bridges at over 140° are Pa–Br–Pa at 5.93 Å (157°).", "The moments vanish in a run with spin–orbit coupling, so the magnetic order that is given may exist only without it."]}}